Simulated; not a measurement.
{"material": "amorphous SiO₂/largely crystalline HfO₂ with an oxide layer of 75% Dy and 25% Na", "family": "dipole layers between amorphous silica and largely crystalline hafnia", "design": {"dopant": "Na", "codopant": "Dy", "share": 75}, "added_cations_1e14_per_cm2": {"Dy": 5.44, "Na": 1.81}, "method": "Learned potentials made this structure. NEP89 quenched the two films, and PET-MAD relaxed them, and then, with every mass set to 25 u, melted the middle of the stack at 5000 K, held it at 3200 K for 4.5 ps, cooled it to 1400 K in 9 ps and then to 100 K, and relaxed it. r²SCAN in our DFT code at 500 eV (PAW, Γ point, dipole correction) then relaxed it for up to 12 steps, towards 0.12 eV/Å. Atoms tagged 0 stayed where the potentials put them, and those tagged 2 moved as one body. The undoped stacks' and crystalline oxides' values were calculated beforehand in our DFT code, with the same PAW files. A threshold shift is the vacuum step of a blank, which is the same stack with a layer of HfO₂, less this stack's. The learned potential is poor for open 4f shells, so it melted Y in place of Dy, and only the DFT relaxation tells the two apart. There Dy is trivalent, with its 4f electrons held in the core, so their levels are left out of the gap.", "check_against_measurements": "This method missed its check: for six elements, differences between mean shifts were 0.32 V off, where 0.25 was allowed and predicting no change gives 0.44. That supports a large change's direction, and not its size. The other quantities are unchecked. Measured with Dy alone, in other stacks: about −0.25 V from a 1 nm cap, of which an unknown share reached the interface (Van Elshocht et al., Journal of Vacuum Science and Technology B 27, 209, 2009). No measured shift was compared for Na.", "limits": "There is no silicon channel, gate metal or fixed charge, and the layer was put at the interface by hand. The potentials have no explicit long-range electrostatics. PET-MAD's energies favour large dipoles more than r²SCAN's do, so it probably exaggerates differences between layers. The slab's free faces can set its gap. The melt's height is fixed by an assumed volume for each oxide, which the added thickness mostly repeats.", "note": "This is one small glass. Its step scatters from glass to glass by 0.6 to 1.2 V, depending on the layer, so only the mean of many is a prediction. A state's shares are as our DFT code divides it among the atoms, and another division would give other shares.", "caution": "Some of these results are doubtful; see the notes after them.", "zero_of_the_shifts": "The blank only adds HfO₂ to HfO₂, which should shift nothing, yet its vacuum step lies 0.26 ± 0.05 V from that of the stack with no layer, for an unknown cause. So the zero of these shifts is unsure by about that much, and those from the blank were mostly more negative than the measured ones.", "threshold_shift_of_all_cells_V": {"mean": -0.84, "standard_error": 0.089, "cells": 127, "mean_from_the_stack_with_no_layer": -0.579}, "r2SCAN": {"vacuum_step_hafnia_less_silica_eV": -0.993, "slab_gap_eV": 4.296, "highest_filled_state_shares": {"O": 0.95, "Si": 0.01, "Hf": 0.01, "Dy": 0.03, "Na": 0.0}, "lowest_empty_state_shares": {"O": 0.39, "Si": 0.0, "Hf": 0.61, "Dy": 0.0, "Na": 0.0}, "threshold_shift_V": -0.024, "largest_force_left_eV_per_angstrom": 0.09, "dopants": {"Dy": {"effective_coordination_number": 4.75, "oxygen_bond_angstrom": 2.235, "share_of_its_oxygens_on_Si": 0.5, "share_of_its_oxygens_on_Hf": 0.45}, "Na": {"effective_coordination_number": 4.21, "oxygen_bond_angstrom": 2.4, "share_of_its_oxygens_on_Si": 0.33, "share_of_its_oxygens_on_Hf": 0.67}}, "Si_O_Si_bridges": 44, "oxygens_on_one_Si": 8, "O_O_bonds": 0}, "structure_from_the_learned_potentials": {"cell_angstrom": [10.5, 10.5, 29.0], "elements": "O Si O O O Si Si Si Si O O Si O O O O Si O O O O O O Si O Si O O O O O Si O O O O Si O O Si O O Si O Si Si O O O Si Si Si Si O Si Si O Si O O O Si Si O O O O O O O O O O Hf O O O Hf Hf Hf O O O Hf O O O O Hf Hf Hf Hf O Hf Hf O O O O O Hf Hf O O O Hf Hf Hf O O O O O O O Hf O O O O O O O Hf O O Hf Hf Hf O O Hf O O O O Hf O O O O O O Hf Dy Na O O Dy Dy O Na O Dy O O Dy O Dy O O O", "tags": "100111011111110000011000110101110111101010111000010100011101000001110001222211122121211111112122112221212221222211121112211212122111221122112212111111111111111111", "positions_angstrom": [[4.913, 7.473, 11.995], [4.524, 10.298, 5.96], [1.972, 4.996, 6.506], [3.229, 10.39, 9.979], [1.749, 2.421, 13.6], [5.011, 2.234, 11.579], [3.104, 3.962, 7.077], [8.715, 7.655, 11.773], [5.708, 7.517, 10.574], [0.967, 9.06, 9.867], [7.292, 7.62, 10.981], [2.091, 9.617, 10.867], [3.883, 1.489, 12.465], [7.788, 2.527, 9.976], [4.598, 0.019, 7.598], [3.506, 0.895, 5.297], [0.924, 6.164, 6.972], [7.426, 4.479, 6.354], [9.435, 8.549, 8.67], [8.686, 6.775, 13.171], [9.101, 9.118, 12.36], [1.912, 10.171, 6.902], [0.801, 6.593, 8.541], [9.848, 1.529, 6.305], [2.571, 8.292, 11.61], [6.895, 4.291, 12.613], [3.828, 8.836, 5.736], [8.16, 1.069, 12.224], [4.62, 3.964, 6.41], [6.11, 2.867, 12.606], [3.089, 5.687, 11.091], [0.088, 7.756, 9.461], [3.237, 8.404, 8.255], [5.885, 1.075, 10.786], [6.074, 5.269, 13.553], [2.899, 6.752, 13.614], [2.416, 1.049, 13.098], [7.57, 10.186, 7.554], [8.409, 4.115, 13.319], [2.565, 8.672, 6.781], [5.42, 7.444, 16.047], [9.697, 3.078, 6.711], [7.534, 1.136, 10.727], [5.187, 6.164, 9.798], [3.352, 6.961, 12.108], [2.15, 1.126, 6.18], [9.974, 0.565, 7.618], [9.91, 5.659, 6.588], [6.497, 2.114, 6.941], [4.055, 4.948, 9.969], [7.138, 0.727, 6.37], [8.588, 10.391, 13.272], [8.919, 4.444, 7.059], [8.658, 4.427, 8.678], [4.135, 9.626, 8.883], [7.389, 4.035, 9.597], [5.347, 8.83, 9.665], [8.92, 5.456, 14.164], [6.092, 4.233, 8.556], [1.6, 0.206, 11.961], [2.488, 2.455, 7.076], [8.942, 10.105, 8.436], [6.124, 3.7, 7.012], [1.508, 7.546, 6.298], [8.492, 1.073, 5.525], [7.18, 4.756, 11.044], [8.411, 0.064, 9.899], [9.898, 7.111, 10.796], [3.309, 4.565, 8.542], [6.03, 0.002, 5.424], [0.724, 1.404, 5.448], [4.484, 3.485, 10.654], [3.544, 2.726, 21.885], [5.294, 3.842, 22.166], [0.047, 5.252, 21.684], [5.288, 5.213, 23.635], [1.839, 6.62, 19.781], [6.859, 0.102, 19.538], [7.063, 5.548, 19.562], [7.047, 1.259, 23.276], [7.045, 0.003, 21.694], [8.766, 2.733, 16.119], [1.793, 10.463, 23.648], [5.275, 2.811, 18.343], [7.042, 7.976, 21.877], [3.622, 9.28, 17.971], [1.849, 9.303, 20.008], [5.203, 1.322, 19.759], [1.906, 8.02, 18.23], [3.551, 0.17, 19.463], [0.024, 5.602, 19.592], [1.65, 2.848, 18.387], [3.532, 5.253, 21.684], [8.744, 3.16, 18.006], [8.798, 3.841, 22.169], [8.791, 5.216, 23.636], [7.277, 1.738, 18.425], [5.315, 4.096, 20.028], [8.8, 10.464, 23.646], [5.295, 10.464, 23.649], [5.292, 9.094, 22.176], [3.524, 5.447, 19.548], [3.541, 0.002, 21.692], [3.558, 4.517, 15.35], [0.047, 2.726, 21.887], [3.538, 6.504, 23.27], [1.795, 3.844, 22.173], [0.239, 0.178, 19.597], [0.046, 0.004, 21.688], [0.04, 7.978, 21.88], [5.298, 2.406, 23.695], [1.787, 7.656, 23.699], [8.727, 4.157, 19.969], [5.276, 6.61, 19.626], [0.068, 4.324, 18.019], [3.546, 1.257, 23.276], [3.472, 3.989, 18.155], [8.769, 6.73, 19.872], [7.36, 9.903, 14.199], [1.797, 2.406, 23.703], [5.292, 7.654, 23.698], [10.141, 1.832, 18.705], [9.798, 0.478, 14.215], [7.039, 6.507, 23.265], [0.026, 7.123, 18.137], [7.037, 5.252, 21.68], [5.253, 7.951, 18.065], [8.792, 9.094, 22.172], [0.046, 1.255, 23.276], [2.625, 0.194, 14.486], [1.731, 7.961, 16.088], [8.77, 8.14, 18.26], [7.048, 2.727, 21.882], [8.788, 7.656, 23.696], [6.842, 9.452, 17.888], [1.724, 4.114, 20.053], [1.79, 9.094, 22.173], [3.54, 7.977, 21.886], [1.885, 1.361, 19.792], [7.19, 6.96, 17.952], [1.791, 5.214, 23.646], [8.796, 2.407, 23.702], [8.822, 9.638, 19.809], [0.04, 6.508, 23.269], [1.955, 5.892, 15.29], [7.132, 1.152, 15.907], [5.431, 2.765, 16.282], [6.867, 4.307, 17.927], [7.367, 7.952, 15.215], [5.69, 4.983, 15.695], [7.976, 5.807, 15.41], [3.71, 8.647, 14.91], [1.299, 2.525, 16.37], [0.492, 9.682, 15.702], [5.278, 9.3, 19.997], [10.457, 5.092, 14.534], [3.334, 2.356, 15.604], [3.5, 1.552, 17.831], [10.326, 2.733, 14.668], [9.105, 8.621, 16.282], [3.473, 6.703, 17.85], [0.566, 9.761, 17.848]]}, "structure_after_r2SCAN": {"cell_angstrom": [10.5, 10.5, 29.0], "elements": "O Si O O O Si Si Si Si O O Si O O O O Si O O O O O O Si O Si O O O O O Si O O O O Si O O Si O O Si O Si Si O O O Si Si Si Si O Si Si O Si O O O Si Si O O O O O O O O O O Hf O O O Hf Hf Hf O O O Hf O O O O Hf Hf Hf Hf O Hf Hf O O O O O Hf Hf O O O Hf Hf Hf O O O O O O O Hf O O O O O O O Hf O O Hf Hf Hf O O Hf O O O O Hf O O O O O O Hf Dy Na O O Dy Dy O Na O Dy O O Dy O Dy O O O", "tags": "100111011111110000011000110101110111101010111000010100011101000001110001222211122121211111112122112221212221222211121112211212122111221122112212111111111111111111", "positions_angstrom": [[4.888, 7.483, 11.963], [4.524, 10.298, 5.96], [1.972, 4.996, 6.506], [3.216, 10.423, 9.93], [1.649, 2.489, 13.366], [4.966, 2.259, 11.534], [3.104, 3.962, 7.077], [8.7, 7.673, 11.704], [5.694, 7.521, 10.55], [0.984, 9.041, 9.801], [7.28, 7.614, 10.922], [2.071, 9.65, 10.798], [3.827, 1.504, 12.394], [7.76, 2.512, 9.884], [4.598, 0.019, 7.598], [3.506, 0.895, 5.297], [0.924, 6.164, 6.972], [7.426, 4.479, 6.354], [9.435, 8.549, 8.67], [8.646, 6.818, 13.106], [9.08, 9.152, 12.243], [1.912, 10.171, 6.902], [0.801, 6.593, 8.541], [9.848, 1.529, 6.305], [2.582, 8.38, 11.61], [6.868, 4.3, 12.541], [3.828, 8.836, 5.736], [8.081, 1.121, 12.14], [4.62, 3.964, 6.41], [6.071, 2.883, 12.558], [3.039, 5.756, 11.013], [0.086, 7.749, 9.445], [3.237, 8.404, 8.255], [5.821, 1.111, 10.705], [6.058, 5.328, 13.426], [2.825, 6.756, 13.534], [2.308, 1.102, 12.936], [7.57, 10.186, 7.554], [8.388, 4.142, 13.222], [2.565, 8.672, 6.781], [5.264, 7.437, 15.78], [9.697, 3.078, 6.711], [7.469, 1.145, 10.649], [5.176, 6.179, 9.763], [3.316, 6.999, 12.056], [2.15, 1.126, 6.18], [9.974, 0.565, 7.618], [9.91, 5.659, 6.588], [6.497, 2.114, 6.941], [4.034, 4.984, 9.952], [7.138, 0.727, 6.37], [8.5, 10.409, 13.137], [8.919, 4.444, 7.059], [8.658, 4.427, 8.678], [4.135, 9.626, 8.883], [7.384, 4.029, 9.565], [5.344, 8.848, 9.661], [8.888, 5.486, 14.078], [6.092, 4.233, 8.556], [1.494, 0.275, 11.798], [2.488, 2.455, 7.076], [8.942, 10.105, 8.436], [6.124, 3.7, 7.012], [1.508, 7.546, 6.298], [8.492, 1.073, 5.525], [7.171, 4.757, 10.989], [8.381, 0.059, 9.88], [9.902, 7.1, 10.773], [3.309, 4.565, 8.542], [6.03, 0.002, 5.424], [0.724, 1.404, 5.448], [4.447, 3.532, 10.645], [3.388, 2.761, 21.566], [5.138, 3.878, 21.847], [-0.109, 5.288, 21.365], [5.131, 5.249, 23.316], [1.694, 6.653, 19.49], [6.707, 0.116, 19.226], [6.916, 5.598, 19.257], [6.891, 1.295, 22.957], [6.889, 0.038, 21.375], [8.621, 2.699, 15.847], [1.637, 10.499, 23.329], [5.148, 2.814, 18.081], [6.885, 8.012, 21.558], [3.468, 9.294, 17.668], [1.692, 9.34, 19.702], [5.052, 1.329, 19.47], [1.751, 8.049, 17.951], [3.396, 0.192, 19.159], [-0.126, 5.634, 19.284], [1.5, 2.872, 18.099], [3.376, 5.289, 21.366], [8.603, 3.196, 17.705], [8.642, 3.877, 21.85], [8.635, 5.252, 23.317], [7.149, 1.787, 18.196], [5.163, 4.129, 19.72], [8.643, 10.499, 23.327], [5.138, 10.5, 23.33], [5.136, 9.13, 21.857], [3.367, 5.462, 19.229], [3.385, 0.037, 21.373], [3.513, 4.502, 15.097], [-0.11, 2.762, 21.568], [3.382, 6.54, 22.951], [1.639, 3.879, 21.854], [0.082, 0.226, 19.298], [-0.11, 0.04, 21.369], [-0.116, 8.014, 21.561], [5.142, 2.442, 23.376], [1.631, 7.692, 23.38], [8.578, 4.202, 19.655], [5.109, 6.63, 19.293], [-0.074, 4.364, 17.709], [3.39, 1.292, 22.957], [3.33, 4.001, 17.84], [8.622, 6.774, 19.573], [7.247, 9.888, 13.997], [1.641, 2.442, 23.384], [5.136, 7.69, 23.379], [9.998, 1.873, 18.405], [9.7, 0.525, 14.052], [6.883, 6.542, 22.946], [-0.119, 7.144, 17.84], [6.881, 5.288, 21.361], [5.096, 7.98, 17.759], [8.636, 9.13, 21.853], [-0.11, 1.291, 22.957], [2.47, 0.242, 14.318], [1.594, 7.984, 15.835], [8.64, 8.173, 17.964], [6.892, 2.763, 21.563], [8.632, 7.692, 23.378], [6.667, 9.505, 17.546], [1.57, 4.152, 19.736], [1.634, 9.13, 21.854], [3.384, 8.013, 21.567], [1.734, 1.388, 19.492], [7.044, 7.017, 17.656], [1.635, 5.25, 23.327], [8.64, 2.442, 23.384], [8.667, 9.674, 19.494], [-0.116, 6.544, 22.95], [1.907, 5.867, 15.212], [7.006, 1.072, 15.711], [5.337, 2.737, 16.039], [6.717, 4.347, 17.632], [7.226, 7.922, 14.986], [5.596, 4.979, 15.525], [7.935, 5.811, 15.314], [3.564, 8.697, 14.704], [1.181, 2.595, 16.091], [0.379, 9.695, 15.443], [5.128, 9.318, 19.68], [10.424, 5.118, 14.408], [3.244, 2.377, 15.366], [3.354, 1.562, 17.55], [10.218, 2.772, 14.422], [8.981, 8.647, 16.001], [3.285, 6.692, 17.517], [0.406, 9.79, 17.569]]}, "notes_on_the_results": {"known_limit": "Where our DFT code holds a lanthanide's 4f shell in the core, it uses pslibrary's PAW files with an added f projector. That projector was set by agreement with VASP, so a repeat in VASP isn't wholly independent. "}, "run_times": ["melt and quench of 2 cells with the learned potential PET-MAD, 64 runs (162 atoms): 2,286 to 7,151 s each on 4 vCPUs (AMD EPYC, Intel Xeon).", "r²SCAN relaxation in our DFT code, 127 runs (162 atoms): 120 to 1,140 s each on 16 vCPUs (AMD EPYC, Intel Xeon).", "HSE06 single point in our DFT code, 4 runs (162 atoms): 818 to 1,476 s each on 16 vCPUs (Intel Xeon)."]}